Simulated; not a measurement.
{"formula": "NaAlAs2O7", "space_group": "P2_1/c", "property": "orbital make-up of the electronic states", "method": {"name": "r²SCAN, with Löwdin's projections of the states", "program": "our DFT code", "known_error": "In our tests on 61 crystals, our DFT code and VASP agreed within 0.05 eV on a centre and 1 point on a share nine times in ten, but another choice of orbitals often changes a share by 10 to 60% of itself, and typically moves a centre by 0.1 eV, or by 0.3 for an early metal's d and 0.7 for a metal's p."}, "notes": ["Our DFT code projects the states on free atoms' orbitals, made orthogonal by Löwdin's method, and our own script averages over energy, so counts and shares are approximate.", "A shell's centre is the mean energy of the middle 80% of its filled states, over all its element's atoms, and its marks are the means around their 10% and 90% points. Its count includes its share of the bonds, so a formally empty shell has one too.", "What a shell has below the lowest energy that is counted, as in the 2s bands of N, O and F, is left out, so its count can be short.", "Energies are from the valence-band top, and states are counted down to −12 eV, or −17 for As 4s. A shell may have gaps between its marks, so its centre is a mean and needn't be a level. Weight in a distant band can pull a mark far out, and the centre too.", "The shares of the highest filled and the lowest empty state are means over any states that are degenerate with them. Those within 0.3 eV can differ, since a flatter band nearby can outweigh that state.", "The remaining notes are on the crystal's structure and ground state.", "The gap in r²SCAN is typically 20 to 30% too narrow, by our tests."], "caution": "Some of these results are doubtful; see the notes after them.", "values": {"filled_shells": {"Al 3p": {"electrons_per_atom": 0.7, "centre_eV": -4.64, "lower_mark_eV": -7.8, "upper_mark_eV": -2.2}, "As 4s": {"electrons_per_atom": 0.5, "centre_eV": -8.96, "lower_mark_eV": -9.9, "upper_mark_eV": -6.6}, "As 4p": {"electrons_per_atom": 1.2, "centre_eV": -5.06, "lower_mark_eV": -6.9, "upper_mark_eV": -2.6}, "O 2p": {"electrons_per_atom": 5.0, "centre_eV": -2.61, "lower_mark_eV": -6.4, "upper_mark_eV": -0.6}}, "shares_within_0.3_eV_of_the_valence_band_top_percent": {"O 2p": 97, "As 4p": 1, "the rest": 2}, "shares_within_0.3_eV_of_the_conduction_band_bottom_percent": {"As 4s": 27, "O 2p": 23, "As 4p": 1, "Al 3p": 1, "the rest": 49}, "shares_of_the_highest_filled_state_percent": {"O 2p": 98, "As 4p": 1, "the rest": 1}, "shares_of_the_lowest_empty_state_percent": {"As 4s": 26, "O 2p": 20, "the rest": 54}}, "structure": {"cell": {"a": 6.932, "b": 8.127, "c": 9.558, "beta": 107.58}, "sites": [["Na", "4e", 0.1922, 0.1389, 0.0306], ["Al", "4e", 0.2798, 0.726, 0.9939], ["As", "4e", 0.0568, 0.5358, 0.2024], ["As", "4e", 0.4847, 0.0885, 0.7078], ["O", "4e", 0.073, 0.6831, 0.0844], ["O", "4e", 0.0986, 0.6051, 0.3744], ["O", "4e", 0.1655, 0.5593, 0.8529], ["O", "4e", 0.2319, 0.1254, 0.7128], ["O", "4e", 0.3751, 0.5912, 0.6168], ["O", "4e", 0.4668, 0.5962, 0.1331], ["O", "4e", 0.4797, 0.7448, 0.8962]], "relaxed_in": "r²SCAN", "starting_structure": "a measured one from the Crystallography Open Database"}, "ground_state": {"method": "r²SCAN", "program": "our DFT code", "energy_above_hull_meV_per_atom": 0, "magnetic_order": "none"}, "notes_on_the_results": {"notes": ["The rest of the states lies in shells that aren't named, such as most elements' outer s, or in no orbital, as between the atoms. At the conduction-band bottom it is so large that the named shells are a poor description. Most metals' empty p shells aren't projected on, so their neighbours' counts and shares take in part of that weight."]}, "run_times": {"this_property": ["Our DFT code, r²SCAN single point with density of states (44 atoms, 36 k-points, 378-point k-mesh for the density of states): 77 s on 16 vCPUs (AMD EPYC)."]}}